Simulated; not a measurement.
{"material": "amorphous Zr₃₉Hf₃₅Ti₁₇La₉ oxide", "nominal_atomic_percent": {"Hf": 11.84, "La": 3.05, "O": 66.16, "Ti": 5.75, "Zr": 13.2}, "how_its_cells_were_made": "The learned potential PET-MAD-S 1.6 cooled 6 melts of about 100 atoms (starting temperature 4200 to 4500 K) at 92 to 99 K/ps, with its pressure corrected to DFT's, to 45% of their starting temperature, and then to 300 K in a few ps. VASP, in r²SCAN+rVV10 without spin, then relaxed each glass's atoms and volume at 0 K. Springs kept the hot anions from pairing. So fast a quench leaves more disorder than a real glass has, and the composition may really crystallise or unmix.", "cell": "Number 3 of 6. One cell's values scatter about the glass's.", "atoms_in_the_cell": {"Hf": 11, "La": 4, "O": 66, "Ti": 6, "Zr": 13}, "structure": {"method": "A learned potential's quench, last relaxed in r²SCAN+rVV10 by our DFT code.", "cubic_cell_side_angstrom": 10.846, "positions_angstrom": {"Hf": [[9.87, 8.54, 0.19], [8.4, 6.2, 2.55], [0.2, 4.69, 4.69], [4.97, 10.32, 8.25], [10.44, 4.83, 10.23], [1.82, 6.96, 9.66], [10.21, 2.55, 7.15], [5.46, 1.16, 4.98], [0.58, 9.27, 2.93], [2.56, 1.48, 6.57], [2.02, 6.51, 1.94]], "La": [[7.42, 4.8, 5.58], [2.63, 8.1, 5.56], [7.3, 0.98, 1.93], [2.55, 2.88, 10.17]], "O": [[8.28, 8.44, 9.39], [1.41, 5.5, 0.35], [2.49, 8.44, 3.03], [1.29, 4.78, 8.84], [3.54, 10.54, 1.55], [5.13, 7.79, 1.27], [10.79, 3.02, 0.27], [5.59, 4.15, 10.51], [8.83, 1.08, 7.33], [3.31, 1.77, 4.72], [2.64, 6.97, 7.75], [4.63, 8.67, 6.91], [6.52, 7.01, 7.09], [1.28, 3.38, 6.13], [9.5, 3.82, 5.83], [7.01, 6.76, 4.09], [3.91, 5.71, 1.89], [3.36, 3.01, 7.77], [4.4, 5.22, 7.22], [8.47, 1.44, 9.98], [4.44, 0.72, 6.72], [8.42, 4.2, 3.3], [10.11, 9.44, 6.96], [4.65, 7.52, 4.25], [9.13, 6.32, 7.13], [8.26, 7.67, 1.14], [1.59, 5.54, 3.56], [9.63, 1.46, 2.04], [0.55, 8.51, 4.79], [5.99, 2.84, 6.08], [9.8, 5.18, 1.39], [6.26, 9.85, 1.87], [7.92, 3.12, 0.95], [0.09, 3.11, 3.36], [3.59, 0.5, 9.28], [6.95, 10.11, 7.02], [5.35, 4.62, 4.27], [2.0, 10.32, 6.57], [8.42, 5.25, 10.08], [3.72, 6.03, 9.91], [2.28, 8.04, 0.42], [6.04, 2.16, 8.8], [5.23, 1.51, 3.0], [10.58, 6.97, 9.82], [6.36, 10.3, 9.74], [9.6, 3.51, 8.77], [10.2, 10.39, 9.4], [5.25, 9.96, 4.49], [6.56, 5.64, 1.79], [10.8, 7.64, 1.95], [8.3, 8.7, 5.23], [1.42, 0.43, 3.19], [10.47, 1.21, 5.45], [3.06, 2.91, 1.47], [8.51, 10.12, 0.43], [4.19, 8.81, 9.44], [1.47, 9.07, 9.03], [7.45, 0.92, 4.5], [9.65, 6.23, 4.31], [0.25, 9.97, 1.0], [0.94, 6.08, 6.08], [1.51, 0.9, 10.67], [9.81, 10.39, 3.69], [0.91, 1.35, 7.94], [6.15, 6.9, 9.86], [6.88, 4.52, 8.04]], "Ti": [[0.64, 10.24, 7.89], [5.36, 3.39, 7.67], [10.72, 1.25, 3.65], [5.34, 5.96, 3.25], [9.44, 3.47, 1.98], [5.15, 5.72, 0.34]], "Zr": [[4.71, 7.01, 8.29], [2.67, 10.02, 10.54], [8.76, 10.72, 5.59], [8.2, 10.59, 8.86], [6.26, 8.37, 5.55], [6.7, 8.72, 0.23], [10.34, 0.94, 0.12], [2.34, 4.89, 7.17], [3.24, 1.48, 2.66], [7.53, 3.31, 9.77], [7.93, 6.54, 8.67], [9.94, 7.57, 5.82], [4.55, 9.08, 2.66]]}}, "density": {"method": "The volume that VASP's r²SCAN+rVV10 gave after the learned potential's quench.", "known_error": "It was 4% from the measured density (root mean square) in 45 oxide glasses and dense films.", "g_per_cm3": 6.57}, "thermal_conductivity": {"method": "Calculated by the harmonic theory of Allen and Feldman, in r²SCAN+rVV10 without spin, by our plane-wave PAW DFT code. That relaxed the cell's atoms again at its volume, to 0.003 eV/Å, and found its force constants by perturbation theory, at 500 eV and Γ. They were interpolated to 4×4×4 wavevectors, with the long-ranged forces of the Born charges. A mode's diffusivity sums its couplings to the others by the heat flux, and we gave that sum's delta function a Gaussian's standard deviation of 1.1 meV, which is four spacings of the lower half of the modes. The modes have Bose–Einstein statistics, and the structure is frozen at every temperature. Anharmonicity, the long free paths of sound waves, any electrons' heat and a film's interfaces are left out.", "known_error": "It usually reads low, and it failed its check on films. For about 55 bulk oxide glasses at room temperature, it gave a median 0.8 of the measured value, and 0.65 to 1.1 for eight in ten. About a quarter of those were measured as diffusivities, which we multiplied by our own heat capacities. For 19 oxide and nitride films the median was 0.8 too, but that range was 0.5 to 1.6, and it predicted the changes between one laboratory's films no better than assuming none. In–Zn and In–Ga–Zn oxides read 0.45 to 0.75, and no oxide of Hf or Zr could be checked. Other temperatures are nearly unchecked, and the cold values can be much lower still, as Si₃N₄'s was at 100 K.", "at_300_k_w_per_m_k": 0.85, "along_x_y_and_z_at_300_k_w_per_m_k": [0.86, 0.818, 0.872], "by_temperature_w_per_m_k": {"100 K": 0.398, "150 K": 0.568, "200 K": 0.694, "250 K": 0.785, "300 K": 0.85, "400 K": 0.93, "500 K": 0.975, "600 K": 1.0}}, "dielectric_response": {"method": "Perturbation theory in r²SCAN+rVV10 by our DFT code, on a shifted 2×2×2 mesh, with the ions' part from the harmonic modes at Γ. One soft mode can dominate that part in a cell.", "known_error": "These weren't themselves checked against measurements. In 356 oxide cells both constants were a median 2% above those of a method in VASP, whose static constant erred by about 25% against measured oxides. That one was 1.6 to 1.8 times too high for five of nine films with much La or Zr, and only 0.4 to 0.6 of the four highest measured constants, those of Nb₂O₅, SrTa₂O₆, LaLuO₃ and a bismuth borate.", "electronic_dielectric_constant": 4.56, "static_dielectric_constant": 22.6, "mean_born_charges_e": {"Hf": 5.15, "La": 4.37, "O": -2.54, "Ti": 4.53, "Zr": 5.08}}, "run_times": ["r²SCAN+rVV10 relaxation, perturbation theory with a field and Allen–Feldman sums in our DFT code (100 atoms): 720 s on 16 vCPUs (AMD EPYC)."]}